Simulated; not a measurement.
{"formula": "ScWO4", "space_group": "Cmmm", "property": "orbital make-up of the electronic states", "method": {"name": "r²SCAN+U (U = 3 eV on W), with Löwdin's projections of the states", "program": "our DFT code", "known_error": "In our tests on eleven compounds of Cr to Ni, VASP's U, which acts on other orbitals than our DFT code's, gave the d states 1 to 9 points more of the valence edge, in one made the lowest empty state another band's, and moved the d states' centre up by up to 0.4 eV and the anion's p down by up to 0.6 in the five where those were compared, while another choice of orbitals often changes a share by 10 to 60% of itself."}, "notes": ["Our DFT code projects the states on free atoms' orbitals, made orthogonal by Löwdin's method, and our own script averages over energy, so counts and shares are approximate.", "A shell's centre is the mean energy of the middle 80% of its filled states, over all its element's atoms, and its marks are the means around their 10% and 90% points. Its count includes its share of the bonds, so a formally empty shell has one too.", "What a shell has below the lowest energy that is counted, as in the 2s bands of N, O and F, is left out, so its count can be short.", "Energies are from the valence-band top, and states are counted down to −12 eV. A shell may have gaps between its marks, so its centre is a mean and needn't be a level. Weight in a distant band can pull a mark far out, and the centre too.", "The U lowers the filled states of the shell that it acts on and raises the empty ones, so these figures depend on its size.", "The shares of the highest filled and the lowest empty state are means over any states that are degenerate with them. Those within 0.3 eV can differ, since a flatter band nearby can outweigh that state.", "The rest of the states lies in shells that aren't named, such as most elements' outer s, or in no orbital, as between the atoms. Most metals' empty p shells aren't projected on, so their neighbours' counts and shares take in part of that weight.", "The d shell of Sc is wide enough to take in part of the neighbours' states, so its weight in the filled states can be too high.", "These states are calculated without spin–orbit coupling, which would split W 5d.", "The remaining notes are on the crystal's structure and ground state.", "The gap in r²SCAN+U may be too narrow, but a U on Mo or W can also open a gap in a crystal that is really a metal.", "The magnetic orders were compared without spin–orbit coupling, which is strong on W, and can change which is lowest.", "r²SCAN+U can choose the wrong magnetic order, or give one to a crystal that really has none.", "A U can give moments to a compound with one d electron that really has none, as it does the metal SrVO₃, and VO₂, whose ions really pair."], "caution": "The crystal's structure or ground state is in some doubt; see the notes after the results.", "structure": {"cell": {"a": 6.546, "b": 6.709, "c": 3.197}, "sites": [["Sc", "2a", 0, 0, 0], ["W", "2c", 0.5, 0, 0.5], ["O", "4h", 0.2096, 0, 0.5], ["O", "4i", 0, 0.3135, 0]], "relaxed_in": "r²SCAN+U (U = 3 eV on W)", "starting_structure": "a calculated one, made by putting other elements into a structure from the Materials Project or the Crystallography Open Database and relaxing it with the learned potential PET-OMat"}, "values": {"filled_shells": {"Sc 3d": {"electrons_per_atom": 1.1, "centre_eV": -4.35, "lower_mark_eV": -6.3, "upper_mark_eV": -2.4}, "W 5d": {"electrons_per_atom": 3.2, "centre_eV": -4.62, "lower_mark_eV": -6.6, "upper_mark_eV": -0.5}, "O 2p": {"electrons_per_atom": 4.9, "centre_eV": -3.87, "lower_mark_eV": -6.1, "upper_mark_eV": -2.1}}, "shares_within_0.3_eV_of_the_valence_band_top_percent": {"W 5d": 56, "O 2p": 38, "Sc 3d": 2, "the rest": 4}, "shares_within_0.3_eV_of_the_conduction_band_bottom_percent": {"W 5d": 67, "Sc 3d": 19, "O 2p": 13, "the rest": 1}, "shares_of_the_highest_filled_state_percent": {"W 5d": 53, "O 2p": 42, "Sc 3d": 2, "the rest": 3}, "shares_of_the_lowest_empty_state_percent": {"W 5d": 64, "Sc 3d": 23, "O 2p": 12, "the rest": 1}}, "ground_state": {"method": "r²SCAN+U", "program": "our DFT code", "energy_above_hull_meV_per_atom": 0, "magnetic_order": "antiferromagnetic"}, "notes_on_the_results": {"notes": ["The remaining notes are on the crystal's structure and ground state.", "The electrons with a U may settle in several states, and this is the lowest that a search found in this cell.", "A U works against bonds between atoms of Mo or W, and favours moments in their place: in our tests with r²SCAN, it removed the pairs of MoO₂'s measured structure, and took the real La₂Mo₂O₇ from 9 to 67 meV per atom above the hull. Here such atoms have moments and lie near enough to bond, so those moments, the structure and any gap may be false, and the crystal may seem more stable than it is."]}, "run_times": {"this_property": ["Our DFT code, r²SCAN+U single point with density of states (24 atoms, 96 k-points, 765-point k-mesh for the density of states, spin-polarised): 45 s on 16 vCPUs (AMD EPYC)."]}}